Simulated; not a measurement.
{"formula": "Bi2O2(SeO4)", "space_group": "Ccce", "property": "point defect", "of": {"defect": "Zr on Bi's site"}, "method": {"name": "HSE06 supercell at one k-point, with the atoms held where r²SCAN left them after a search in PBEsol, and corrected for its size", "program": "VASP 6.6.1, with our DFT code for the band gap and the permittivities, and pydefect 0.10.1 for the correction"}, "notes": ["Charges from +1 to −1 were calculated, in a supercell of 72 atoms whose images lie 10.0 Å apart. There, at one mean-value k-point, away from Γ, VASP relaxed eleven defect structures with PBEsol, and then, with r²SCAN, the best at each charge that the defect held. A relaxation stops, often at its first step in the second functional, once it is predicted to gain under 4 meV more in the first or 8 meV in the second, and that gain is counted. One that runs out of steps may have up to 50 meV left. The size correction (after Kumagai and Oba) uses a static permittivity of 23 to 63 by axis.", "Where Zr has a partly filled d or f shell, its levels are less sure, since its structures and spins come from semilocal functionals, and a hybrid too can misplace such a shell.", "Each charge's spin was chosen at a k-point that splits degenerate levels, and in PBEsol unless another came close there, so a higher one may be the true one. Only the nearest neighbours are listed, so longer bonds may be left out.", "In such a compound of Bi, HSE06's gap may be too wide as well as too narrow, and the levels' depths err with it.", "The remaining notes are on the crystal's structure and ground state.", "With spin–orbit coupling a gap in r²SCAN is usually too narrow, so it needn't be nearer the real one than the gap without."], "caution": "Some of these results are doubtful; see the notes after them.", "structure": {"origin_choice": 2, "cell": {"a": 5.727, "b": 15.221, "c": 5.746}, "sites": [["Bi", "8f", 0, 0.5788, 0.25], ["Se", "4a", 0, 0.25, 0.25], ["O", "8h", 0.25, 0, 0.0116], ["O", "16i", 0.1569, 0.1803, 0.4063]], "relaxed_in": "r²SCAN", "starting_structure": "a guess, made by putting other elements into another crystal's structure, and relaxing or resizing it with learned potentials"}, "values": {"host_band_gap_eV": 3.53, "stable_charges": null, "transition_levels": [{"charges": "+1/-1", "above_valence_band_eV": null, "below_conduction_band_eV": null}]}, "ground_state": {"method": "r²SCAN", "program": "our DFT code", "energy_above_hull_meV_per_atom": 9, "magnetic_order": "none"}, "notes_on_the_results": {"notes": ["VASP then ran HSE06 on two of the defect's structures and on the perfect cell, with the atoms held. Those are the states that were stable in r²SCAN or might become so, with any other spin that lay lowest in PBEsol but that neither of the two could hold, and the hybrid hasn't tested any other charge. The valence-band top is the perfect cell's highest level, moved by r²SCAN's step from its k-point to the true top, and the gap of 3.5 eV is HSE06's by our DFT code. These values leave out spin–orbit coupling, which narrows the ground state's gap by 0.48 eV.", "As the Fermi level rises through the gap, the defect's charge seems to go from +1 to −1. (+1/−1) isn't settled: at a charge of 0, the search for a trapped electron found only one that has at most a quarter of its orbital on any one atom, and whose depth this method can't give. Such a carrier can still be a small polaron that one atom shares with its neighbours. By r²SCAN or r²SCAN+rVV10, with the self-interaction taken out, most that we examined had over two thirds of their orbital on seven atoms. Whatever that state's energy, the charges +1 and −1 cross 2.16 eV above the valence-band top and 1.37 eV below the conduction-band bottom, so the donor level is at least that deep. The charge of −1 may not be stable at all, since the state at a charge of 0 may lie lower.", "Counting from the valence-band top, the study from r²SCAN's energies, in the same gap, has (+1/−1) unsettled at 2.14 eV. Not all of that study's levels are settled.", "At a charge of +1, it has 8 O at 2.12 to 2.50 Å, where Bi had 8 O at 2.32 to 2.66 Å. At a charge of −1, it has 8 O at 1.97 to 2.85 Å, where Bi had 8 O at 2.32 to 2.66 Å, and one O atom has moved 0.9 Å towards the defect's site.", "The remaining notes are on the crystal's structure and ground state.", "Without spin–orbit coupling, a wide gap in r²SCAN of an oxide of Bi is typically within about 10% of the measured edge of absorption."], "on_the_method": {"known_error": "Twenty donors' levels were 0.13 eV from measured ones on average, but the eight deeper than 0.1 eV were 0.3 off and the worst 1.2."}}, "run_times": {"this_property": ["Our DFT code, r²SCAN single point, 2 runs (18 atoms): 10 s (36 k-points) and 22 s (160 k-points) on 4 vCPUs (AMD EPYC).", "Our DFT code, HSE06 single point with band energies (18 atoms, 36 k-points, bands at 3 k-points): 70 s on 16 vCPUs (AMD EPYC).", "Our DFT code, r²SCAN single point with band energies (18 atoms, 72 k-points, bands at 4 k-points): 17 s on 4 vCPUs (AMD EPYC).", "Our DFT code, r²SCAN DFPT Γ-point phonons, permittivity and Born charges with their ground state (18 atoms, 75 k-points, further k-points of its own for the field's response): 56 s on 16 vCPUs (AMD EPYC).", "pydefect, finite-size charge corrections, 17 runs: 2 to 3 s each on 4 vCPUs (AMD EPYC), summing to 36 s.", "Its runs, timed or not, include those on the perfect crystal, and the semilocal search for the defect's structures."]}}